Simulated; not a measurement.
{"formula": "Y3Ni2Ge2", "space_group": "Immm", "property": "relaxed structure and formation energy", "method": {"name": "r²SCAN", "program": "dft", "known_error": "On alloys and other crystals with few anions or none in our tests, it missed measured formation enthalpies by 0.05 eV per atom and volumes by 1.5% on average. Its competing phases and elements may have used any of our builds. Put on one zero, their energies agreed within 0.13 meV per atom in nine of ten, but about one magnetic run in fifty ended in another state."}, "notes": ["A learned potential took the relaxation's first steps, and DFT finished it. No distortion of lower symmetry was looked for, except any that an order of spins or orbitals brings, so the crystal may be unstable against one.", "The hull is built from a list of measured and predicted phases of these elements, in the same method. Most of those were relaxed by a learned potential and then loosely by DFT, which in a few left the potential's cell as it was.", "In our tests the cohesive energies of 22 transition metals missed by 0.4 eV per atom on average, and a compound carries its elements' errors in proportion.", "The states at the Fermi level are averaged over about 0.1 eV.", "A label such as Y1 counts that element's sites, in the structure's order.", "The formation energy is relative to hcp Y (ferromagnetic in r²SCAN, unlike the real metal; the moments lower that metal by about 40 meV per Y atom), ferromagnetic fcc Ni and diamond Ge.", "Our list of phases has no other structure of this formula, so none was compared."], "values": {"formation_energy_eV_per_atom": -0.756, "energy_above_hull_meV_per_atom": 43, "cohesive_energy_eV_per_atom": 4.96, "band_gap_eV": 0.0, "states_at_fermi_level_per_eV_per_atom": 0.68, "unenhanced_sommerfeld_coefficient_mJ_per_K2_per_mol_of_atoms": 1.59, "density_g_per_cm3": 6.11, "volume_Å3_per_atom": 20.56, "magnetic_order": "none", "dimensions_of_bonding": 3, "is_polar": false, "nearest_neighbours_Å": {"Ni–Ni": 2.28, "Ni–Ge": 2.41, "Y–Ni": 2.79}, "neighbours": {"Y1": "8 Ni at 3.13 Å, 4 Ge at 3.15 Å and 4 Y at 3.67 Å", "Y2": "2 Ni at 2.79 Å, 5 Ge (4 at 2.98 and 1 at 3.09 Å) and 2 Y at 3.67 Å", "Ni": "1 Ni at 2.28 Å, 2 Ge at 2.41 Å and 6 Y (2 at 2.79 and 4 at 3.13 Å)", "Ge": "2 Ni at 2.41 Å (118° apart) and 7 Y (4 at 2.98, 1 at 3.09 and 2 at 3.15 Å)"}, "lowest_mixture_of_other_formulas": [{"formula": "Y3NiGe2", "space_group": "Pnma", "share_of_atoms": 0.643, "formation_energy_eV_per_atom": -0.888, "structure_is_from": "the Materials Project"}, {"formula": "YNiGe", "space_group": "Pnma", "share_of_atoms": 0.214, "formation_energy_eV_per_atom": -0.831, "structure_is_from": "the Materials Project"}, {"formula": "YNi3", "space_group": "R-3m", "share_of_atoms": 0.143, "formation_energy_eV_per_atom": -0.349, "structure_is_from": "the Materials Project"}], "energy_above_that_mixture_meV_per_atom": 43}, "structure": {"cell": {"a": 4.128, "b": 4.101, "c": 17.007}, "sites": [["Y", "2a", 0, 0, 0], ["Y", "4j", 0.5, 0, 0.1783], ["Ni", "4i", 0, 0, 0.4329], ["Ge", "4j", 0.5, 0, 0.3598]], "relaxed_in": "r²SCAN", "before_relaxation": {"source": "a guess, made by putting other elements into a known structure and scaling its cell", "space_group": "Immm", "cell": {"a": 4.102, "b": 4.163, "c": 17.166}, "sites": [["Y", "2a", 0, 0, 0], ["Y", "4j", 0.5, 0, 0.1807], ["Ni", "4i", 0, 0, 0.4304], ["Ge", "4j", 0.5, 0, 0.3623]]}}, "notes_on_the_results": {"notes": ["No lower state came from starting with parallel or opposed spins."]}, "run_times": {"relaxation_and_ground_state": ["The learned potential PET-OMat, first guess at the structure, which DFT may not use (7 atoms): 8 s on 4 vCPUs (AMD EPYC).", "r²SCAN single point, 9 runs (7 atoms): from 8 s (64 k-points, spin-polarised) to 25 s (243 k-points, spin-polarised, light settings) on 4 vCPUs (AMD EPYC), summing to 2.0 min.", "r²SCAN single point, 4 runs (14 atoms, spin-polarised, light settings): from 15 s to 23 s (both of those: 144 k-points) on 16 vCPUs (AMD EPYC), summing to 75 s.", "r²SCAN relaxation (7 atoms, 320 k-points, 7 steps): 13 s on 16 vCPUs (AMD EPYC).", "r²SCAN single point with band energies (7 atoms, 320 k-points, bands at 282 k-points): 12 s on 16 vCPUs (AMD EPYC).", "Together these used 35 vCPU-minutes."]}}